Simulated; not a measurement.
{"material": "Ru₂P on GaN(10-10)", "family": "contacts to nitride semiconductors", "design": {"semiconductor": "GaN", "face": "(10-10)", "contact": "Ru2P"}, "name": "Ru₂P on GaN(10-10)", "semiconductor": "GaN", "semiconductor_face": "(10-10)", "contact": "Ru2P", "contact_structure": "relaxed from COD 9009203", "contact_space_group": "Pnma", "spin": "none, so any magnetic order is left out", "terminating_element": null, "segregated_element": null, "method": "Periodic cells of alternating semiconductor and contact, each with two interfaces and its own orientation of the contact, which takes the strain. The learned potential PET-MAD chose each cell's endings and arrangement. Our DFT code then relaxed all but the semiconductor's middle in r²SCAN (PAW, 480 eV). A barrier joins r²SCAN's Fermi level to the bulk's HSE06 band edges through the electrostatic potential in that middle, with spin–orbit coupling in the valence edge. It and the interface energy are means of the cell's two interfaces. The interface energy is against the bulk semiconductor and the strained contact, whose strain energy is the learned potential's, at the chemical potentials given, which are in the middle of any range that is left free, and against the pure element for any added atoms. That with no reservoir has each cell at the potentials that favour it least, of those that the two crystals allow. A relaxation has settled once its forces are under 0.12 eV/Å and the next step promises under 0.03 eV, or once they are under 0.35 eV/Å and two steps have gained under 0.03 eV.", "check_against_measurements": {"summary": "This method failed its comparison with measurements on such contacts. Against published electron barriers of 13 contacts on GaN and AlN, it was 1.16 eV off (root mean square), though studies of n-type and p-type layers differ by more than that among themselves. Within one study, the difference between two contacts was 1.00 eV off, which is worse than the 0.42 eV of predicting none. AlGaN₂, BN, most compounds and interface energies are unchecked. That comparison came before the search was made to favour stoichiometric faces, and a rerun of most of its cases was still worse than predicting none. The calculated gaps of GaN and AlN are 3.15 and 5.61 eV, against a measured 3.43 (Liu et al., MRS Proceedings) and 6.02 (Physical Review B 82, 075208, 2010). So these values are this method's, and aren't known to be a real contact's.", "properties": {}}, "notes": ["with one cell, the barrier is that of the arrangement found, and another search could give a different one", "every interface is clean and at 0 K; the search lets the outer 3 to 4 Å of each crystal mix, which for a reactive metal can take up most or all of the contact, as that may be only 11 Å thick", "the search is short and can miss the lowest arrangement, and the barriers have no image lowering or band bending", "the k-mesh is shifted to leave out the zone's centre, so states at a band's very edge aren't sampled; a negative barrier means that the Fermi level lies in the band, and its size is rough", "VASP supplied the band edges' small steps from the k-mesh to the true extrema, and the spin–orbit shift", "in choosing the cells, any more or less N than a stoichiometric face has was priced at whichever end of the semiconductor's range of chemical potentials favours it least"], "electron_barrier_eV": 1.31, "hole_barrier_eV": 1.85, "hse06_band_gap_eV": 3.15, "interface_energy_J_per_m2": 1.64, "interface_energy_with_no_reservoir_J_per_m2": 1.8, "values_are": "means over the cells", "cells_without_a_result": 0, "barrier_standard_error_eV": 0.27, "barrier_standard_error_is": "from the 0.27 eV by which such a contact's cells usually scatter", "chemical_potentials_against_the_elements_eV": {"Ga": -0.65, "N": -0.65, "Ru": -0.33, "P": -0.66}, "cells": [{"contact_face": "(001)", "contact_strains_percent": [4.9, -6.7], "area_angstrom2": 66.2, "formula": "Ga64N64P24Ru44", "electron_barrier_eV": 1.31, "hole_barrier_eV": 1.85, "interface_energy_J_per_m2": 1.64, "k_mesh": [4, 4, 1], "largest_force_eV_per_angstrom": 0.161, "relaxation_settled": true, "thickest_mixed_layer_angstrom": 0.0, "contact_atoms": 68, "contact_atoms_over_3.6_angstrom_from_the_semiconductors": 48, "structure_from_the_learned_potential": {"lattice_angstrom": [[3.188, 5.194, 0.0], [-9.565, 5.194, 0.0], [1.587, -3.465, 36.156]], "species": ["Ru", "Ru", "Ru", "P", "P", "P", "Ru", "Ru", "Ru", "Ru", "Ru", "P", "P", "Ru", "Ru", "P", "N", "Ga", "N", "N", "Ga", "Ga", "Ga", "N", "Ga", "Ga", "Ga", "N", "N", "N", "N", "Ga", "N", "N", "Ga", "Ga", "Ga", "N", "Ga", "N", "N", "Ga", "N", "N", "N", "Ga", "Ga", "Ga", "Ga", "N", "Ga", "N", "Ga", "N", "Ga", "N", "Ga", "N", "Ga", "N", "Ga", "N", "Ga", "N", "Ga", "N", "Ga", "N", "Ga", "N", "Ga", "N", "Ga", "N", "Ga", "N", "Ga", "N", "Ga", "N", "Ga", "N", "Ga", "N", "Ga", "N", "Ga", "N", "Ga", "N", "Ga", "N", "Ga", "N", "Ga", "N", "Ga", "N", "Ga", "N", "Ga", "N", "Ga", "N", "Ga", "N", "Ga", "N", "Ga", "N", "Ga", "N", "Ga", "Ga", "Ga", "N", "N", "N", "Ga", "N", "N", "Ga", "Ga", "N", "Ga", "Ga", "N", "N", "Ga", "N", "N", "N", "N", "Ga", "Ga", "Ga", "N", "Ga", "Ga", "Ga", "N", "N", "Ga", "N", "P", "Ru", "Ru", "P", "P", "Ru", "Ru", "Ru", "Ru", "Ru", "P", "P", "P", "Ru", "Ru", "Ru", "Ru", "Ru", "Ru", "P", "P", "P", "Ru", "Ru", "Ru", "Ru", "Ru", "Ru", "P", "P", "P", "Ru", "Ru", "Ru", "Ru", "Ru", "Ru", "P", "P", "P", "Ru", "Ru", "Ru", "Ru", "Ru", "Ru", "P", "P", "P", "Ru", "Ru", "Ru"], "cartesian_positions_angstrom": [[-3.15, 5.922, -14.217], [-6.675, 7.267, -14.105], [-0.304, 3.838, -13.891], [-0.802, 6.439, -13.729], [-3.67, 8.102, -13.615], [2.473, 4.462, -13.512], [0.323, 1.333, -13.354], [-2.962, 3.323, -13.313], [-5.6, 4.819, -13.2], [1.018, 5.941, -12.501], [-5.132, 9.218, -12.32], [-7.253, 6.114, -12.222], [-3.479, 5.273, -12.134], [-2.054, 7.202, -12.013], [1.511, 3.143, -11.945], [-1.186, 2.793, -11.882], [-1.498, 3.33, -10.232], [-1.604, 5.366, -10.175], [-4.808, 8.458, -10.164], [-4.82, 3.103, -10.165], [1.575, 5.257, -10.117], [-4.799, 5.051, -10.103], [-7.986, 5.165, -9.973], [1.612, 3.322, -9.923], [-3.189, 2.614, -9.266], [-3.248, 7.744, -9.24], [-6.335, 7.781, -9.23], [-6.342, 5.816, -9.206], [-0.014, 0.693, -9.186], [-0.004, 5.87, -9.17], [-3.235, 5.783, -9.142], [0.024, 2.634, -9.145], [-3.174, 3.228, -7.4], [-3.197, 8.418, -7.386], [-0.009, 5.208, -7.336], [-6.388, 10.374, -7.339], [-6.363, 5.178, -7.335], [-6.363, 8.418, -7.362], [-3.189, 5.18, -7.321], [-0.017, 3.254, -7.326], [-7.97, 5.833, -6.451], [-1.595, 7.789, -6.464], [1.593, 5.833, -6.432], [-1.598, 5.836, -6.426], [-4.786, 5.827, -6.421], [-7.963, 7.793, -6.44], [-4.778, 7.786, -6.432], [-1.604, 2.595, -6.429], [-1.594, 5.198, -4.588], [-1.598, 3.24, -4.6], [1.594, 5.193, -4.59], [1.595, 3.236, -4.604], [-4.783, 5.189, -4.586], [-4.781, 3.234, -4.618], [-7.97, 5.198, -4.598], [-4.781, 8.435, -4.601], [-3.188, 2.599, -3.682], [0.0, 5.836, -3.682], [0.0, 2.599, -3.682], [0.0, 0.642, -3.682], [-3.188, 7.792, -3.682], [-3.188, 5.836, -3.682], [-6.377, 7.792, -3.682], [-6.377, 5.836, -3.682], [0.0, 5.196, -1.841], [0.0, 3.239, -1.841], [0.0, 0.002, -1.841], [-6.377, 8.433, -1.841], [-3.188, 5.196, -1.841], [-3.188, 3.239, -1.841], [-6.377, 5.196, -1.841], [-3.188, 8.433, -1.841], [-1.594, 2.599, -0.92], [1.594, 5.836, -0.92], [1.594, 2.599, -0.92], [-7.971, 5.836, -0.92], [-4.783, 2.599, -0.92], [-1.594, 5.836, -0.92], [-4.783, 7.792, -0.92], [-4.783, 5.836, -0.92], [1.594, 5.196, 0.92], [1.594, 3.239, 0.92], [-7.971, 5.196, 0.92], [-4.783, 8.433, 0.92], [-1.594, 5.196, 0.92], [-1.594, 3.239, 0.92], [-4.783, 5.196, 0.92], [-4.783, 3.239, 0.92], [0.0, 2.599, 1.841], [0.0, 0.642, 1.841], [-6.377, 7.792, 1.841], [-6.377, 5.836, 1.841], [-3.188, 2.599, 1.841], [0.0, 5.836, 1.841], [-3.188, 7.792, 1.841], [-3.188, 5.836, 1.841], [0.0, 0.002, 3.682], [-6.377, 8.433, 3.682], [-6.377, 5.196, 3.682], [-3.188, 8.433, 3.682], [0.0, 5.196, 3.682], [0.0, 3.239, 3.682], [-3.188, 5.196, 3.682], [-3.188, 3.239, 3.682], [1.594, 2.594, 4.586], [-7.97, 5.832, 4.616], [-4.782, 7.797, 4.588], [-4.787, 5.838, 4.599], [-1.593, 2.603, 4.598], [1.596, 5.84, 4.599], [-4.783, 2.598, 4.59], [-1.594, 5.835, 4.602], [-4.792, 5.199, 6.429], [1.6, 5.196, 6.431], [-1.587, 5.204, 6.44], [1.593, 3.238, 6.42], [-4.785, 8.441, 6.425], [-4.783, 3.244, 6.431], [-7.97, 5.199, 6.464], [-1.592, 3.244, 6.45], [-3.206, 5.859, 7.327], [-6.375, 7.786, 7.321], [0.016, 2.59, 7.333], [0.015, 5.83, 7.36], [-3.198, 2.593, 7.338], [-3.196, 7.814, 7.336], [-0.007, 0.636, 7.386], [-6.361, 5.833, 7.402], [-3.166, 5.242, 9.146], [-6.419, 8.39, 9.142], [-3.19, 8.478, 9.169], [-3.201, 3.302, 9.185], [0.037, 3.232, 9.202], [3.13, 5.159, 9.239], [0.044, 5.197, 9.226], [-6.376, 5.222, 9.268], [-1.576, 5.931, 9.92], [-1.606, 2.585, 9.971], [-7.984, 7.661, 10.097], [-1.611, 7.864, 10.116], [-8.008, 5.714, 10.165], [1.57, 5.877, 10.162], [-4.787, 7.978, 10.182], [-4.687, 5.94, 10.236], [-4.386, 5.395, 11.884], [-1.673, 5.746, 11.942], [-5.254, 9.816, 12.009], [-6.681, 7.898, 12.139], [-0.877, 3.519, 12.222], [-1.948, 1.428, 12.316], [-5.378, 3.353, 12.501], [0.774, 2.232, 13.214], [-6.165, 5.943, 13.312], [-2.868, 3.929, 13.346], [-0.726, 7.067, 13.503], [-0.501, 0.326, 13.632], [-4.006, 9.06, 13.731], [-3.499, 6.431, 13.878], [-0.309, 4.671, 14.11], [-6.344, 8.553, 14.221], [-1.599, 2.352, 15.082], [-4.864, 4.19, 15.212], [-8.146, 5.706, 15.348], [0.79, 2.925, 15.448], [-2.404, 4.671, 15.454], [-5.554, 6.406, 15.493], [1.984, 4.989, 15.848], [-1.178, 6.705, 15.678], [-4.255, 8.374, 15.898], [-0.505, 4.368, 16.873], [-3.614, 6.019, 16.917], [-6.9, 7.748, 16.813], [0.686, 6.349, 17.105], [-2.37, 8.028, 17.177], [-5.686, 9.697, 17.187], [0.016, 1.717, 17.355], [-3.186, 3.36, 17.291], [-6.295, 5.183, 17.382], [1.656, 4.295, 18.739], [-1.563, 6.06, 18.851], [-4.78, 7.704, 18.847], [-0.914, 3.662, 18.958], [-4.058, 5.498, 19.065], [-7.15, 7.166, 18.997], [-2.104, 1.703, 19.305], [-5.244, 3.512, 19.302], [-8.41, 5.161, 19.262], [0.511, 2.322, 20.247], [-2.773, 4.138, 20.356], [-5.953, 5.833, 20.466], [2.394, 5.533, 20.644], [-0.77, 7.265, 20.736], [-3.989, 8.999, 20.693], [-0.149, 4.856, 20.804], [-3.205, 6.685, 21.077], [-6.468, 8.514, 20.932]]}, "structure_relaxed_in_r2scan": {"lattice_angstrom": [[3.188, 5.194, 0.0], [-9.565, 5.194, 0.0], [1.406, -3.69, 36.184]], "species": ["Ru", "Ru", "Ru", "P", "P", "P", "Ru", "Ru", "Ru", "Ru", "Ru", "P", "P", "Ru", "Ru", "P", "N", "Ga", "N", "N", "Ga", "Ga", "Ga", "N", "Ga", "Ga", "Ga", "N", "N", "N", "N", "Ga", "N", "N", "Ga", "Ga", "Ga", "N", "Ga", "N", "N", "Ga", "N", "N", "N", "Ga", "Ga", "Ga", "Ga", "N", "Ga", "N", "Ga", "N", "Ga", "N", "Ga", "N", "Ga", "N", "Ga", "N", "Ga", "N", "Ga", "N", "Ga", "N", "Ga", "N", "Ga", "N", "Ga", "N", "Ga", "N", "Ga", "N", "Ga", "N", "Ga", "N", "Ga", "N", "Ga", "N", "Ga", "N", "Ga", "N", "Ga", "N", "Ga", "N", "Ga", "N", "Ga", "N", "Ga", "N", "Ga", "N", "Ga", "N", "Ga", "N", "Ga", "N", "Ga", "N", "Ga", "N", "Ga", "Ga", "Ga", "N", "N", "N", "Ga", "N", "N", "Ga", "Ga", "N", "Ga", "Ga", "N", "N", "Ga", "N", "N", "N", "N", "Ga", "Ga", "Ga", "N", "Ga", "Ga", "Ga", "N", "N", "Ga", "N", "P", "Ru", "Ru", "P", "P", "Ru", "Ru", "Ru", "Ru", "Ru", "P", "P", "P", "Ru", "Ru", "Ru", "Ru", "Ru", "Ru", "P", "P", "P", "Ru", "Ru", "Ru", "Ru", "Ru", "Ru", "P", "P", "P", "Ru", "Ru", "Ru", "Ru", "Ru", "Ru", "P", "P", "P", "Ru", "Ru", "Ru", "Ru", "Ru", "Ru", "P", "P", "P", "Ru", "Ru", "Ru"], "cartesian_positions_angstrom": [[-3.321, 5.859, -14.272], [-6.583, 7.378, -14.085], [-0.172, 3.952, -13.968], [-0.728, 6.623, -13.694], [-3.537, 8.222, -13.69], [2.524, 4.522, -13.476], [0.39, 1.416, -13.369], [-2.822, 3.402, -13.284], [-5.537, 4.906, -13.014], [1.088, 6.006, -12.513], [-5.071, 9.282, -12.365], [-7.216, 6.188, -12.19], [-3.364, 5.329, -12.142], [-2.071, 7.261, -12.032], [1.494, 3.198, -11.938], [-1.079, 2.865, -11.871], [-1.482, 3.348, -10.199], [-1.597, 5.373, -10.15], [-4.808, 8.461, -10.146], [-4.817, 3.119, -10.156], [1.587, 5.263, -10.127], [-4.828, 5.06, -10.129], [-7.991, 5.16, -9.973], [1.618, 3.342, -9.887], [-3.174, 2.634, -9.274], [-3.25, 7.752, -9.243], [-6.336, 7.789, -9.219], [-6.352, 5.825, -9.191], [-0.007, 0.707, -9.173], [0.001, 5.894, -9.167], [-3.256, 5.788, -9.158], [0.032, 2.648, -9.128], [-3.172, 3.238, -7.394], [-3.194, 8.42, -7.379], [-0.003, 5.218, -7.341], [-6.386, 10.381, -7.344], [-6.368, 5.182, -7.338], [-6.361, 8.428, -7.342], [-3.197, 5.188, -7.333], [-0.012, 3.266, -7.306], [-7.97, 5.839, -6.444], [-1.591, 7.794, -6.466], [1.596, 5.843, -6.429], [-1.601, 5.843, -6.432], [-4.787, 5.831, -6.419], [-7.961, 7.798, -6.433], [-4.776, 7.789, -6.43], [-1.604, 2.603, -6.427], [-1.595, 5.2, -4.596], [-1.599, 3.244, -4.591], [1.594, 5.194, -4.594], [1.596, 3.24, -4.592], [-4.783, 5.19, -4.589], [-4.78, 3.236, -4.612], [-7.97, 5.197, -4.6], [-4.779, 8.436, -4.592], [-3.188, 2.599, -3.682], [0.0, 5.836, -3.682], [0.0, 2.599, -3.682], [0.0, 0.642, -3.682], [-3.188, 7.792, -3.682], [-3.188, 5.836, -3.682], [-6.377, 7.792, -3.682], [-6.377, 5.836, -3.682], [0.0, 5.196, -1.841], [0.0, 3.239, -1.841], [0.0, 0.002, -1.841], [-6.377, 8.433, -1.841], [-3.188, 5.196, -1.841], [-3.188, 3.239, -1.841], [-6.377, 5.196, -1.841], [-3.188, 8.433, -1.841], [-1.594, 2.599, -0.92], [1.594, 5.836, -0.92], [1.594, 2.599, -0.92], [-7.971, 5.836, -0.92], [-4.783, 2.599, -0.92], [-1.594, 5.836, -0.92], [-4.783, 7.792, -0.92], [-4.783, 5.836, -0.92], [1.594, 5.196, 0.92], [1.594, 3.239, 0.92], [-7.971, 5.196, 0.92], [-4.783, 8.433, 0.92], [-1.594, 5.196, 0.92], [-1.594, 3.239, 0.92], [-4.783, 5.196, 0.92], [-4.783, 3.239, 0.92], [0.0, 2.599, 1.841], [0.0, 0.642, 1.841], [-6.377, 7.792, 1.841], [-6.377, 5.836, 1.841], [-3.188, 2.599, 1.841], [0.0, 5.836, 1.841], [-3.188, 7.792, 1.841], [-3.188, 5.836, 1.841], [0.0, 0.002, 3.682], [-6.377, 8.433, 3.682], [-6.377, 5.196, 3.682], [-3.188, 8.433, 3.682], [0.0, 5.196, 3.682], [0.0, 3.239, 3.682], [-3.188, 5.196, 3.682], [-3.188, 3.239, 3.682], [1.593, 2.593, 4.588], [-7.969, 5.833, 4.611], [-4.782, 7.795, 4.59], [-4.787, 5.839, 4.593], [-1.594, 2.601, 4.602], [1.596, 5.84, 4.593], [-4.782, 2.596, 4.594], [-1.595, 5.835, 4.598], [-4.793, 5.195, 6.43], [1.597, 5.193, 6.431], [-1.592, 5.201, 6.442], [1.59, 3.236, 6.417], [-4.783, 8.44, 6.419], [-4.781, 3.241, 6.428], [-7.968, 5.196, 6.464], [-1.596, 3.242, 6.449], [-3.208, 5.856, 7.328], [-6.374, 7.784, 7.317], [0.01, 2.586, 7.335], [0.01, 5.831, 7.347], [-3.202, 2.592, 7.35], [-3.194, 7.81, 7.339], [-0.008, 0.633, 7.374], [-6.361, 5.834, 7.392], [-3.176, 5.243, 9.16], [-6.41, 8.391, 9.13], [-3.186, 8.482, 9.155], [-3.199, 3.3, 9.188], [0.035, 3.227, 9.197], [3.131, 5.157, 9.237], [0.034, 5.191, 9.22], [-6.374, 5.22, 9.27], [-1.577, 5.931, 9.909], [-1.606, 2.56, 9.97], [-7.968, 7.659, 10.066], [-1.614, 7.856, 10.131], [-8.009, 5.728, 10.148], [1.563, 5.861, 10.141], [-4.772, 7.978, 10.184], [-4.699, 5.937, 10.245], [-4.418, 5.413, 11.919], [-1.698, 5.756, 11.944], [-5.267, 9.777, 11.982], [-6.711, 7.908, 12.15], [-0.888, 3.527, 12.218], [-1.967, 1.429, 12.344], [-5.416, 3.37, 12.503], [0.757, 2.242, 13.233], [-6.217, 5.976, 13.35], [-2.895, 3.953, 13.299], [-0.756, 7.082, 13.492], [-0.542, 0.383, 13.722], [-4.044, 9.095, 13.709], [-3.518, 6.449, 13.897], [-0.308, 4.696, 14.095], [-6.445, 8.596, 14.24], [-1.642, 2.399, 15.117], [-4.901, 4.237, 15.178], [-8.126, 5.825, 15.389], [0.799, 2.999, 15.474], [-2.446, 4.715, 15.419], [-5.588, 6.432, 15.527], [1.991, 5.046, 15.952], [-1.202, 6.765, 15.672], [-4.315, 8.436, 15.859], [-0.543, 4.428, 16.857], [-3.624, 6.092, 16.876], [-6.873, 7.8, 16.864], [0.658, 6.432, 17.055], [-2.41, 8.116, 17.136], [-5.661, 9.776, 17.22], [0.053, 1.829, 17.402], [-3.238, 3.411, 17.347], [-6.346, 5.201, 17.436], [1.55, 4.256, 18.732], [-1.592, 6.119, 18.796], [-4.872, 7.687, 18.849], [-0.886, 3.782, 19.012], [-4.068, 5.524, 19.062], [-7.235, 7.205, 19.098], [-2.068, 1.761, 19.2], [-5.271, 3.533, 19.313], [-8.465, 5.204, 19.334], [0.379, 2.364, 20.348], [-2.761, 4.15, 20.325], [-5.996, 5.808, 20.503], [2.317, 5.53, 20.696], [-0.831, 7.278, 20.778], [-4.06, 8.964, 20.734], [-0.079, 5.075, 20.823], [-3.293, 6.663, 21.032], [-6.574, 8.483, 20.988]]}}], "notes_on_the_results": {"notes": ["the search could add or remove atoms at the chemical potentials given, as if from a reservoir, and the interface energy includes what that gained; had the two crystals been their only source, with pure elements left over, the same cells would give 1.80 J/m², or less if those elements reacted in turn"]}, "run_times": ["structure search with the learned potential PET-MAD (196 atoms): 1,290 s on 16 vCPUs (AMD EPYC).", "r²SCAN relaxation in our DFT code (196 atoms): 415 s on 16 vCPUs (Intel Xeon).", "r²SCAN single point in our DFT code (196 atoms): 2,317 s on 16 vCPUs (Intel Xeon)."]}